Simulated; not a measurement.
{"series": "Guests put into the same voids of amorphous Ta₅₀Si₂₀N₃₀, in which only the guest changes", "guest": "Ru", "host": "amorphous Ta₅₀Si₂₀N₃₀", "what": "One extra Ru atom, put in turn into each cell's roomiest void and the roomiest that lies 4.5 Å or more from that, and the lowest way that was found out of the place in which it comes to rest. That can be the site of a host atom, which it has pushed away. These are single hops, often uphill or with neighbours moving too, and not a path across the film.", "method": "Plane-wave PAW DFT in our DFT code, in neutral cells at the host's own lattice, with a Gaussian smearing of 0.1 eV and no vibrational terms. r²SCAN relaxed the atoms to about 0.025 eV/Å, and ran climbing-image elastic bands to 0.06, at the one k-point (¼, ¼, ¼) and without the program's default test that a top has only one unstable direction. Its energies are single points with a search for lower electronic states, on a shifted 2×2×2 mesh, with a smooth cutoff centred on 510 eV, and are extrapolated to no smearing. PBEsol and RPBE have the same structures, scaled to the host's volume in that functional, with no relaxation or search of their own, so a very low barrier can come out negative. They start from r²SCAN's state, or for a foreign guest from V to Ni afresh, with a moment on it.", "search": "The learned potential PET-MAD-S 1.6 let the guest fall, up to six times, to any lower state that it found within 2 Å or behind a barrier under 0.3 eV. It then pulled it in up to 16 directions until it rested in a well 2 Å or more away, and relaxed up to six of those paths. r²SCAN ran up to four of the lowest. From r²SCAN's start, another learned potential then made bands to up to 32 points around the guest, and r²SCAN ran up to three of the lowest. Where r²SCAN met a lower start, both searches proposed again from there, for up to six rounds in all. r²SCAN's lowest band from the last start that moves the guest 1.8 Å or more is given, with any that ends in a well preferred. In 2 of the voids a lower site or path from a second search for this guest was tried too, with more rounds from any lower start. Most other guests had no second search.", "definitions": "The solution energy is the cell's with the guest, less the host's and that of an atom of the guest's element. Where the host relaxed to a lower state once the guest was taken out, that state is the reference (host_settled_by_eV). The barrier is the path's top over its start, and the top over the element is the sum of those two. Any settling of the glass along the path counts in its top and end. Where the guest's resting place includes the chief moves of a still lower state, which the same cell reached once a guest was taken out in another run, that one is the reference (host_settled_in_another_run_by_eV). An element's reference is its crystal, relaxed in each functional: hexagonal close-packed Ru. A rate is (kT/h) exp(−barrier/kT), with that prefactor assumed, for a guest that is already at the start. It ignores the hop back, and so is no rate of diffusion. Neighbours lie within 0.45 Å of the sum of the two covalent radii. Charges and volumes are Bader's, and are null where the program warned of unstable basins at or beside the guest, and for Be, whose charges proved erratic. Moments are Hirshfeld's, and in a host that is otherwise no magnet a small one on the cell alone may be an artefact. atoms_near lists those within 3.6 Å of the guest, by their x, y and z from it in Å. band is at the one k-point, and gives each image's distance of the guest from its start in Å, and its energy in eV. Of the other bands, an unfinished one was usually stopped as too high, so its top is no saddle, and one to no well ends under 0.05 eV below its top. band's_warnings are the program's own codes. estimated_change_at_a_relaxed_volume_eV comes from the pressures and the bulk modulus, and isn't included in any value.", "lab_check": "This missed its check. It rests on three loose measurements of Cu's activation energy, with a mark of 25% on average. The last probably includes the energy of solution, and our mean top over the element is 58% under it. We found no value that we could use for amorphous Ta–N, Ta–Si–N, Ti–Si–N, W–N or a carbide. In 32 scored cases in metallic glasses the same barrier was on average 53% off, and too low in all. So these single hops' barriers and rates shouldn't be taken for those of long-range diffusion. No solution energy was checked.", "known_errors": "Sites differ, so in nitrides and carbides a case's mean solution energy has a standard error of about 0.24 eV (34% of its typical size), and its mean barrier one of 0.23 eV (18%). In other hosts those are 0.16 eV (26%) and 0.18 eV (16%). A missed path leaves a barrier too high, and a missed site leaves a solution energy too high and usually its barrier too low. A settling of the glass that no run exposed counts as binding, and leaves a solution energy too low. The later rounds of the search lowered the first round's top by over 0.1 eV in 161 of 791 voids. In 5% of hops the motion across the top is chiefly the host's, so the barrier of the guest's own step may differ. In 15 cases, a search twice as hard from another seed moved 90 solution energies by a mean of 0.24 eV (31% of their mean size): 22 down and 14 up by over 0.1 eV, and at worst by 2.0. It moved 88 barriers by a mean of 0.29 eV (22% of their mean size): 22 down and 24 up by over 0.1 eV, and at worst by 2.5. It moved those 15 cases' mean barriers by a mean of 0.16 eV (12% of their mean size). Going from the one k-point to the mesh moved 1309 barriers of voids and vacancies by a mean of 0.05 eV (5% of their mean size), and a 3×3×3 mesh then moved 16 voids' barriers by a mean of 0.02 eV (1% of their mean size). VASP's r²SCAN, on the same structures, differed from 23 barriers by a mean of 0.005 eV (0.5% of their mean size). The test of a top's order left 13 voids' barriers unchanged, 12 of them in metallic glasses. Three more, in trial cells of nitrides, gave no comparison, as the repeat found a lower start. No larger cell was tried.", "the_host": {"cells": "3 periodic cells with no surface, chosen from four or five for a low energy and no strong Bragg peak, though so small a cell can be partly ordered or demixed. Learned potentials quenched them from the melt (NEP89, under 1 GPa, at about 9, 30 and 100 K/ps), with springs to keep hot anions from pairing. The learned PET-MAD-S 1.6 annealed each briefly and kept whichever of 750 or more local disturbances, swaps of unlike atoms among them, lowered it, and r²SCAN relaxed it to about zero stress. Such a glass can still settle further, and a deposited film can be more porous, less pure or crystalline.", "atoms_in_a_cell": {"N": 33, "Si": 22, "Ta": 55}, "in_r²SCAN_without_spin": {"density_g_cm3": 12.28, "one_cell's_rough_bulk_modulus_GPa": 220, "states_at_the_Fermi_level_per_eV_and_atom": 0.37, "mean_Bader_charges_e": {"N": -1.72, "Si": -0.85, "Ta": 1.37}}}, "over_the_voids": {"solution_energy_eV": {"count": 6, "mean": {"PBEsol": -0.17, "RPBE": -0.16}, "r²SCAN's_range": [-0.86, 0.58], "r²SCAN's_standard_error": 0.2, "methods'_agreement_beyond_0.05_eV": {"on_each_member's_sign": {"agree": 4, "disagree": 1, "too_close_to_tell": 1}, "on_each_pair's_order": {"agree": 13, "disagree": 0, "too_close_to_tell": 2}}}, "barrier_eV": {"count": 6, "mean": {"r²SCAN": 1.4, "PBEsol": 1.39, "RPBE": 1.26}, "r²SCAN's_range": [0.91, 1.8], "r²SCAN's_standard_error": 0.14, "methods'_agreement_beyond_0.05_eV": {"on_each_member's_sign": {"agree": 6, "disagree": 0}, "on_each_pair's_order": {"agree": 11, "disagree": 1, "too_close_to_tell": 3}}}, "top_over_the_element_eV": {"count": 6, "mean": {"r²SCAN": 1.19, "PBEsol": 1.22, "RPBE": 1.1}, "r²SCAN's_range": [0.05, 1.88], "r²SCAN's_standard_error": 0.26, "methods'_agreement_beyond_0.05_eV": {"on_each_member's_sign": {"agree": 6, "disagree": 0}, "on_each_pair's_order": {"agree": 11, "disagree": 1, "too_close_to_tell": 3}}}}, "voids": [{"cell": 1, "solution_energy_eV": {"r²SCAN": -0.86, "PBEsol": -0.73, "RPBE": -0.74}, "barrier_eV": {"r²SCAN": 0.91, "PBEsol": 0.87, "RPBE": 0.81}, "top_over_the_element_eV": {"r²SCAN": 0.05, "PBEsol": 0.13, "RPBE": 0.07}, "end_over_start_eV": {"r²SCAN": -0.37, "PBEsol": -0.18}, "log10_of_the_hop's_rate_per_s": {"100 °C": {"r²SCAN": 0.6, "PBEsol": 1.2, "RPBE": 1.9, "spread": 1.3}, "400 °C": {"r²SCAN": 6.3, "PBEsol": 6.7, "RPBE": 7.1, "spread": 0.8}}, "in_r²SCAN": {"start's_distance_from_the_void_Å": 0.6, "at_the_start": {"neighbours": {"Si": {"count": 4, "shortest_Å": 2.33, "mean_Å": 2.45}, "Ta": {"count": 5, "shortest_Å": 2.63, "mean_Å": 2.9}}, "charge_e": -1.23, "volume_Å³": 18.8, "moment_μB": 0.0, "atoms_near": "Si -1.83 -1.45 -0.05; Si 1.09 1.17 1.76; Si -0.64 -0.69 -2.19; Ta 0.59 -1.60 2.00; Ta 1.88 0.48 -1.78; Ta -1.73 0.46 2.00; Si 2.48 -1.08 0.20; Ta -0.26 2.96 0.04; N -1.81 2.23 -1.28; N 0.98 2.53 -1.72; N -1.81 2.52 1.49; Ta -0.54 1.82 -3.03"}, "host_atoms_displaced_over_1_Å_at_the_start": {}, "rise_in_the_cell's_pressure_on_insertion_GPa": 1.41, "estimated_change_at_a_relaxed_volume_eV": {"solution_energy": -0.04, "barrier": -0.02}, "at_the_top": {"neighbours": {"Si": {"count": 4, "shortest_Å": 2.27, "mean_Å": 2.37}, "Ta": {"count": 4, "shortest_Å": 2.65, "mean_Å": 2.97}}, "charge_e": -1.16, "volume_Å³": 19.4, "moment_μB": 0.0, "atoms_near": "Si -1.02 0.71 -1.90; Si 0.93 -2.14 -0.40; Si -1.87 -0.72 1.28; Si 2.35 0.02 0.73; Ta 1.59 1.77 -1.17; Ta 0.47 -0.49 2.60; Si 0.95 2.14 1.95; Ta 0.67 -0.91 -2.83; Si -0.16 -2.89 1.95; Ta -1.88 1.57 2.50"}, "moving_most_across_the_top": "the guest", "at_the_end": {"neighbours": {"Si": {"count": 5, "shortest_Å": 2.27, "mean_Å": 2.35}, "Ta": {"count": 5, "shortest_Å": 2.96, "mean_Å": 3.12}}, "charge_e": -1.47, "volume_Å³": 19.9, "moment_μB": 0.0}, "jump_Å": 2.28, "neighbours_left_behind": 5, "other_atoms_that_moved_over_1_Å": ["Si 1.3"], "band": [[0.0, 0.0], [0.1, 0.06], [0.5, 0.45], [1.2, 0.99], [1.8, 0.64], [2.3, 0.14], [2.3, -0.15]], "other_bands'_tops_eV": ["0.99", "0.99", "0.99", "1.42 (unfinished)"], "moved_with_spin": false, "rise_in_the_cell's_pressure_from_start_to_top_GPa": 0.29}}, {"cell": 1, "took_the_site_of_a_host_atom": "Si", "solution_energy_eV": {"r²SCAN": -0.54, "PBEsol": -0.34, "RPBE": -0.41}, "barrier_eV": {"PBEsol": 1.63, "RPBE": 1.49}, "top_over_the_element_eV": {"PBEsol": 1.29, "RPBE": 1.08}, "end_over_start_eV": {"PBEsol": 0.57}, "log10_of_the_hop's_rate_per_s": {"100 °C": {"r²SCAN": -11.3, "PBEsol": -9.1, "RPBE": -7.2, "spread": 4.1}, "400 °C": {"r²SCAN": -0.2, "PBEsol": 1.0, "RPBE": 2.0, "spread": 2.2}}, "in_r²SCAN": {"start's_distance_from_the_void_Å": 2.0, "at_the_start": {"neighbours": {"Si": {"count": 2, "shortest_Å": 2.32, "mean_Å": 2.35}, "Ta": {"count": 8, "shortest_Å": 2.56, "mean_Å": 2.97}}, "charge_e": -1.3, "volume_Å³": 19.9, "moment_μB": 0.0}, "host_atoms_displaced_over_1_Å_at_the_start": {"Si": 1}, "rise_in_the_cell's_pressure_on_insertion_GPa": 1.21, "estimated_change_at_a_relaxed_volume_eV": {"solution_energy": -0.03, "barrier": -0.08}, "at_the_top": {"neighbours": {"Si": {"count": 4, "shortest_Å": 2.29, "mean_Å": 2.36}, "Ta": {"count": 4, "shortest_Å": 2.58, "mean_Å": 2.9}}, "charge_e": -1.25, "volume_Å³": 20.3, "moment_μB": 0.0}, "moving_most_across_the_top": "the guest", "at_the_end": {"neighbours": {"Si": {"count": 6, "shortest_Å": 2.28, "mean_Å": 2.36}, "Ta": {"count": 4, "shortest_Å": 2.83, "mean_Å": 3.0}}, "charge_e": -1.63, "volume_Å³": 18.8, "moment_μB": 0.0}, "jump_Å": 3.61, "neighbours_left_behind": 8, "other_atoms_that_moved_over_1_Å": ["Si 1.2"], "band": [[0.0, 0.0], [0.2, 0.19], [0.5, 0.35], [1.2, 0.46], [1.6, 1.38], [2.2, 1.78], [2.9, 1.45], [3.4, 0.94], [3.5, 0.99], [3.6, 0.67], [3.6, 0.47]], "other_bands'_tops_eV": ["1.78", "1.93", "1.93", "2.07 (unfinished)", "3.15 (unfinished)"], "proposed_paths_that_gave_no_band": 1, "moved_with_spin": false, "rise_in_the_cell's_pressure_from_start_to_top_GPa": 1.11}}, {"cell": 2, "solution_energy_eV": {"PBEsol": -0.38, "RPBE": -0.28}, "barrier_eV": {"PBEsol": 1.86, "RPBE": 1.37}, "top_over_the_element_eV": {"PBEsol": 1.49, "RPBE": 1.09}, "end_over_start_eV": {"PBEsol": 1.62, "RPBE": 1.16}, "log10_of_the_hop's_rate_per_s": {"100 °C": {"r²SCAN": -5.5, "PBEsol": -12.3, "RPBE": -5.6, "spread": 6.8}, "400 °C": {"r²SCAN": 2.9, "PBEsol": -0.8, "RPBE": 2.9, "spread": 3.7}}, "in_r²SCAN": {"start's_distance_from_the_void_Å": 0.5, "at_the_start": {"neighbours": {"N": {"count": 2, "shortest_Å": 2.21, "mean_Å": 2.22}, "Si": {"count": 3, "shortest_Å": 2.34, "mean_Å": 2.58}, "Ta": {"count": 7, "shortest_Å": 2.72, "mean_Å": 2.95}}, "charge_e": -0.82, "volume_Å³": 17.8, "moment_μB": 0.0}, "host_atoms_displaced_over_1_Å_at_the_start": {"N": 1, "Ta": 3}, "rise_in_the_cell's_pressure_on_insertion_GPa": 0.92, "estimated_change_at_a_relaxed_volume_eV": {"solution_energy": -0.02, "barrier": -0.11}, "at_the_top": {"neighbours": {"N": {"count": 1, "shortest_Å": 2.06, "mean_Å": 2.06}, "Si": {"count": 2, "shortest_Å": 2.57, "mean_Å": 2.59}, "Ta": {"count": 5, "shortest_Å": 2.49, "mean_Å": 2.67}}, "charge_e": -0.72, "volume_Å³": 18.5, "moment_μB": 0.0}, "moving_most_across_the_top": "the guest", "at_the_end": {"neighbours": {"N": {"count": 2, "shortest_Å": 2.06, "mean_Å": 2.19}, "Si": {"count": 2, "shortest_Å": 2.73, "mean_Å": 2.75}, "Ta": {"count": 6, "shortest_Å": 2.45, "mean_Å": 2.8}}, "charge_e": -0.48, "volume_Å³": 17.5, "moment_μB": 0.0}, "jump_Å": 2.18, "neighbours_left_behind": 5, "other_atoms_that_moved_over_1_Å": ["N 1.3", "Ta 1.3", "Ta 1.1", "Si 1.0"], "band": [[0.0, 0.0], [0.5, -0.05], [0.5, 0.24], [0.5, 0.15], [0.7, 0.46], [0.8, 0.75], [0.9, 0.86], [1.1, 0.88], [1.4, 1.28], [1.8], [2.2, 1.31]], "band's_warnings": ["neb_end_point"], "other_bands'_tops_eV": ["1.82 (unfinished)", "1.97 (unfinished)", "2.03 (unfinished)", "2.87 (unfinished)", "2.92 (unfinished)"], "moved_with_spin": false, "rise_in_the_cell's_pressure_from_start_to_top_GPa": 1.52}}, {"cell": 2, "took_the_site_of_a_host_atom": "Si", "solution_energy_eV": {"r²SCAN": 0.58, "PBEsol": 0.66, "RPBE": 0.47}, "barrier_eV": {"r²SCAN": 1.3, "PBEsol": 1.21, "RPBE": 1.19}, "top_over_the_element_eV": {"r²SCAN": 1.88, "PBEsol": 1.87, "RPBE": 1.66}, "end_over_start_eV": {"r²SCAN": 0.17, "PBEsol": 0.33, "RPBE": 0.19}, "log10_of_the_hop's_rate_per_s": {"100 °C": {"r²SCAN": -4.7, "PBEsol": -3.5, "RPBE": -3.2, "spread": 1.5}, "400 °C": {"r²SCAN": 3.4, "PBEsol": 4.1, "RPBE": 4.2, "spread": 0.8}}, "in_r²SCAN": {"start's_distance_from_the_void_Å": 2.5, "at_the_start": {"neighbours": {"Si": {"count": 2, "shortest_Å": 2.35, "mean_Å": 2.37}, "Ta": {"count": 6, "shortest_Å": 2.54, "mean_Å": 2.86}}, "charge_e": -1.22, "volume_Å³": 20.6, "moment_μB": 0.0}, "host_atoms_displaced_over_1_Å_at_the_start": {"Si": 1}, "rise_in_the_cell's_pressure_on_insertion_GPa": 2.38, "estimated_change_at_a_relaxed_volume_eV": {"solution_energy": -0.13, "barrier": -0.02}, "at_the_top": {"neighbours": {"Si": {"count": 2, "shortest_Å": 2.27, "mean_Å": 2.3}, "Ta": {"count": 9, "shortest_Å": 2.58, "mean_Å": 3.07}}, "charge_e": -1.32, "volume_Å³": 20.8, "moment_μB": 0.0, "atoms_near": "Si -0.96 -1.28 1.61; Si 0.75 1.90 -1.13; Ta 1.64 -1.75 -0.93; Ta -2.55 0.71 0.90; Ta -1.56 -2.26 -0.75; Ta -0.26 2.68 1.10; Ta -0.61 -0.51 -2.87; Ta 2.94 1.31 -0.21; N -0.01 -2.47 -2.22; Ta 0.16 0.36 3.34; Ta 1.56 -2.19 2.05; N -2.89 1.52 -1.00; N 3.36 -0.64 0.00; N 1.11 2.11 2.47; Ta -1.43 2.38 -2.20"}, "moving_most_across_the_top": "the guest", "at_the_end": {"neighbours": {"Si": {"count": 2, "shortest_Å": 2.32, "mean_Å": 2.32}, "Ta": {"count": 8, "shortest_Å": 2.59, "mean_Å": 2.87}}, "charge_e": null, "moment_μB": 0.0}, "jump_Å": 1.82, "neighbours_left_behind": 2, "other_atoms_that_moved_over_1_Å": ["Si 2.3", "Si 1.7"], "band": [[0.0, 0.0], [0.2, 0.12], [0.3, 0.3], [0.5, 0.43], [0.7, 0.83], [1.1, 1.27], [1.5, 0.78], [1.7, 0.27], [1.8, 0.45], [1.7, 0.44], [1.8, 0.21]], "other_bands'_tops_eV": ["1.45", "1.73 (to no well)", "1.72 (unfinished)", "2.03 (unfinished)", "2.10 (unfinished)", "2.45 (unfinished)"], "moved_with_spin": false, "rise_in_the_cell's_pressure_from_start_to_top_GPa": 0.15}}, {"cell": 3, "solution_energy_eV": {"r²SCAN": -0.08, "PBEsol": 0.07, "RPBE": 0.02}, "barrier_eV": {"r²SCAN": 1.24, "PBEsol": 0.87, "RPBE": 1.05}, "top_over_the_element_eV": {"r²SCAN": 1.16, "PBEsol": 0.93}, "end_over_start_eV": {"r²SCAN": 0.78, "PBEsol": 0.5, "RPBE": 0.65}, "log10_of_the_hop's_rate_per_s": {"100 °C": {"r²SCAN": -3.9, "PBEsol": 1.2, "RPBE": -1.3, "spread": 5.1}, "400 °C": {"r²SCAN": 3.9, "PBEsol": 6.6, "RPBE": 5.3, "spread": 2.7}}, "host_settled_in_another_run_by_eV": {"r²SCAN": 0.23}, "in_r²SCAN": {"start's_distance_from_the_void_Å": 0.2, "at_the_start": {"neighbours": {"N": {"count": 2, "shortest_Å": 2.07, "mean_Å": 2.1}, "Si": {"count": 2, "shortest_Å": 2.41, "mean_Å": 2.43}, "Ta": {"count": 7, "shortest_Å": 2.52, "mean_Å": 2.92}}, "charge_e": -0.64, "volume_Å³": 17.0, "moment_μB": 0.0}, "host_atoms_displaced_over_1_Å_at_the_start": {"N": 1}, "rise_in_the_cell's_pressure_on_insertion_GPa": 1.74, "estimated_change_at_a_relaxed_volume_eV": {"solution_energy": -0.07, "barrier": 0.02}, "at_the_top": {"neighbours": {"N": {"count": 2, "shortest_Å": 2.14, "mean_Å": 2.23}, "Si": {"count": 2, "shortest_Å": 2.34, "mean_Å": 2.4}, "Ta": {"count": 7, "shortest_Å": 2.7, "mean_Å": 2.94}}, "charge_e": -0.52, "volume_Å³": 16.8, "moment_μB": 0.0}, "moving_most_across_the_top": "the guest", "at_the_end": {"neighbours": {"N": {"count": 2, "shortest_Å": 2.26, "mean_Å": 2.28}, "Si": {"count": 2, "shortest_Å": 2.36, "mean_Å": 2.38}, "Ta": {"count": 8, "shortest_Å": 2.65, "mean_Å": 2.99}}, "charge_e": -0.71, "volume_Å³": 17.5, "moment_μB": 0.0}, "jump_Å": 2.06, "neighbours_left_behind": 4, "other_atoms_that_moved_over_1_Å": ["Si 1.3", "Si 1.3"], "band": [[0.0, 0.0], [0.0, 0.22], [0.1, 0.14], [0.3, 0.61], [0.5, 0.81], [1.1, 1.11], [1.4, 1.18], [2.1, 0.65]], "other_bands'_tops_eV": ["1.18", "2.36 (unfinished)", "2.86 (unfinished)"], "moved_with_spin": false, "rise_in_the_cell's_pressure_from_start_to_top_GPa": -0.22}}, {"cell": 3, "took_the_site_of_a_host_atom": "Si", "solution_energy_eV": {"r²SCAN": -0.15, "PBEsol": -0.27, "RPBE": -0.03}, "barrier_eV": {"r²SCAN": 1.8, "PBEsol": 1.91, "RPBE": 1.65}, "top_over_the_element_eV": {"r²SCAN": 1.66, "PBEsol": 1.63, "RPBE": 1.62}, "end_over_start_eV": {"r²SCAN": 0.96, "PBEsol": 1.17, "RPBE": 0.82}, "log10_of_the_hop's_rate_per_s": {"100 °C": {"r²SCAN": -11.5, "PBEsol": -12.8, "RPBE": -9.4, "spread": 3.4}, "400 °C": {"r²SCAN": -0.4, "PBEsol": -1.1, "RPBE": 0.8, "spread": 1.9}}, "in_r²SCAN": {"start's_distance_from_the_void_Å": 2.3, "at_the_start": {"neighbours": {"N": {"count": 1, "shortest_Å": 2.11, "mean_Å": 2.11}, "Si": {"count": 3, "shortest_Å": 2.34, "mean_Å": 2.47}, "Ta": {"count": 7, "shortest_Å": 2.63, "mean_Å": 2.92}}, "charge_e": -0.89, "volume_Å³": 18.4, "moment_μB": 0.0, "atoms_near": "N 2.07 -0.27 0.30; Si -0.62 -0.28 2.24; Si -1.74 1.80 0.17; Si -2.15 0.00 -1.40; Ta -0.02 1.73 -1.98; Ta -0.42 -1.86 -1.98; Ta 2.13 1.96 -0.22; Ta 2.21 -0.79 -1.74; Ta 1.69 -2.32 0.90; Ta 1.91 0.28 2.41; Ta -2.66 -1.44 0.90; N 1.49 -2.68 -1.19; N 2.10 1.33 -2.35; N -1.33 2.80 1.58; N 2.09 2.24 1.82"}, "host_atoms_displaced_over_1_Å_at_the_start": {"N": 1, "Si": 2}, "rise_in_the_cell's_pressure_on_insertion_GPa": 1.77, "estimated_change_at_a_relaxed_volume_eV": {"solution_energy": -0.07, "barrier": -0.03}, "at_the_top": {"neighbours": {"N": {"count": 3, "shortest_Å": 2.15, "mean_Å": 2.32}, "Si": {"count": 2, "shortest_Å": 2.34, "mean_Å": 2.39}, "Ta": {"count": 6, "shortest_Å": 2.58, "mean_Å": 2.85}}, "charge_e": -0.66, "volume_Å³": 16.9, "moment_μB": 0.0, "atoms_near": "N -1.45 1.47 0.61; Si -0.89 -2.12 0.42; N 1.82 -1.41 -0.44; Si -2.15 0.72 -0.91; N 2.06 0.97 0.93; Ta 0.11 1.46 2.13; Ta 2.24 0.92 -1.17; Ta 1.82 -1.05 1.71; Ta -0.37 0.25 -2.78; Ta -2.55 -0.14 1.64; Ta -0.59 3.24 -0.22; N -1.59 2.02 -2.08"}, "moving_most_across_the_top": "the guest", "at_the_end": {"neighbours": {"N": {"count": 2, "shortest_Å": 2.17, "mean_Å": 2.23}, "Si": {"count": 2, "shortest_Å": 2.32, "mean_Å": 2.32}, "Ta": {"count": 7, "shortest_Å": 2.56, "mean_Å": 2.86}}, "charge_e": -1.03, "volume_Å³": 17.1, "moment_μB": 0.0}, "jump_Å": 2.16, "neighbours_left_behind": 6, "other_atoms_that_moved_over_1_Å": ["Si 1.6", "Si 1.3"], "band": [[0.0, 0.0], [0.1, 0.42], [0.3, 0.88], [0.3, 0.67], [0.4, 0.71], [1.6, 1.93], [2.2, 1.06]], "other_bands'_tops_eV": ["2.09", "2.29", "2.09 (unfinished)", "2.29 (unfinished)"], "moved_with_spin": false, "rise_in_the_cell's_pressure_from_start_to_top_GPa": 0.35}}], "run_times": ["a search for paths on the learned potential PET-MAD-S 1.6 (111 atoms): 5,331 s on 16 vCPUs (Intel Xeon).", "r²SCAN relaxations and elastic bands in our DFT code, for a guest in a void, 16 runs (111 atoms): 40 to 299 s each on one H200.", "searches for saddles and their ends with a learned potential, and not DFT, 9 runs (111 atoms): 31 to 112 s each on one shared H100.", "searches for lower electronic states, and single points in r²SCAN, PBEsol and RPBE, in our DFT code, 9 runs (110 to 111 atoms): 37 to 142 s each on one H200.", "a search for paths on the learned potential PET-MAD-S 1.6, 3 runs (111 atoms): 791 to 2,458 s each on 4 vCPUs (AMD EPYC).", "r²SCAN relaxations and elastic bands in our DFT code, for a guest in a void, 4 runs (111 atoms): 32 to 119 s each on one H100.", "searches for lower electronic states, and single points in r²SCAN, PBEsol and RPBE, in our DFT code, 2 runs (111 atoms): 124 to 144 s each on one H100.", "r²SCAN relaxation of an element's crystal in our DFT code (2 atoms): 12 s on 8 vCPUs (AMD EPYC).", "PBEsol relaxation of an element's crystal in our DFT code (2 atoms): 9 s on 8 vCPUs (AMD EPYC).", "RPBE relaxation of an element's crystal in our DFT code (2 atoms): 8 s on 8 vCPUs (AMD EPYC)."]}